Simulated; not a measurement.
{"formula": "C10H10Cl2N2", "space_group": "P-1", "property": "band gap under pressure", "method": {"name": "r²SCAN+rVV10, from cells of slightly less and more volume with the shape and atoms relaxed, at 0 K", "program": "dft", "known_error": "In our tests of r²SCAN on nine mostly stiff crystals without moments, the gap's dE/d ln V was on average 1.0 eV from the measured one and its dE/dP 7 meV per GPa, though a soft crystal's error per GPa can be many times that."}, "notes": ["Its molecules, chains or layers are only weakly bound to one another, so the modulus, and any slope per GPa, is rough.", "The remaining notes are on the crystal's structure and ground state.", "In a crystal of molecules, the gap in r²SCAN+rVV10 was typically 35 to 45% narrower than by G₀W₀ in our tests."], "structure": {"cell": {"a": 6.06, "b": 9.324, "c": 9.714, "alpha": 107.94, "beta": 91.24, "gamma": 102.45}, "sites": [["C", "2i", -0.0036, 0.5005, 0.2084], ["C", "2i", 0.0115, 0.246, 0.7857], ["C", "2i", 0.1156, 0.3799, 0.7565], ["C", "2i", 0.116, 0.287, 0.1691], ["C", "2i", 0.1935, 0.7649, 0.1482], ["C", "2i", 0.2059, 0.5119, 0.1468], ["C", "2i", 0.2513, 0.6814, 0.5654], ["C", "2i", 0.2628, 0.7189, 0.7297], ["C", "2i", 0.3048, 0.645, 0.1136], ["C", "2i", 0.4641, 0.7702, 0.521], ["H", "2i", 0.1124, 0.1695, 0.1659], ["H", "2i", 0.1013, 0.7123, 0.5285], ["H", "2i", 0.2288, 0.5563, 0.5129], ["H", "2i", 0.2765, 0.3885, 0.7097], ["H", "2i", 0.288, 0.8436, 0.7821], ["H", "2i", 0.4052, 0.6841, 0.7709], ["H", "2i", 0.3837, 0.261, 0.446], ["H", "2i", 0.4597, 0.6546, 0.0595], ["H", "2i", 0.454, 0.7468, 0.4037], ["H", "2i", 0.4875, 0.8953, 0.5722], ["N", "2i", 0.0574, 0.6458, 0.7796], ["N", "2i", 0.2774, 0.3763, 0.1244], ["Cl", "2i", 0.1408, 0.0915, 0.7404], ["Cl", "2i", 0.3105, 0.9302, 0.1044]], "relaxed_in": "r²SCAN+rVV10", "starting_structure": "a measured one from the Crystallography Open Database"}, "values": {"gap_slope_with_pressure_meV_per_GPa": -108, "gap_slope_with_log_volume_eV": 1.11, "least_direct_gap_slope_with_log_volume_eV": 1.06, "hydrostatic_bulk_modulus_GPa": 10.3}, "ground_state": {"method": "r²SCAN+rVV10", "program": "dft", "energy_above_hull_meV_per_atom": 287, "band_gap_eV": 3.76, "magnetic_order": "none"}, "notes_on_the_results": {"notes": ["With 2% less and more volume (steps of 0.02 in ln V), and the shape and atoms relaxed, the pressure changes by +0.22 and −0.19 GPa, which is a bulk modulus of 10.3 GPa. Each 1% of volume changes a by 0.37%, b by 0.20% and c by 0.21%, and the angles too.", "The r²SCAN+rVV10 gap changes by −23 meV when squeezed and by +22 meV when stretched, so dE/d ln V is 1.11 eV and dE/dP is −107.5 meV per GPa.", "The least direct gap changes by −22 meV when squeezed and by +20 meV when stretched, so its dE/d ln V is 1.06 eV and its dE/dP is −103.0 meV per GPa.", "The remaining notes are on the crystal's structure and ground state.", "Its volume ends 7% smaller than in the measured structure from which it began. The calculation leaves out thermal and zero-point expansion.", "Another structure of this formula, a measured one (COD 7114911) in space group C2/c, made of separate Cl and C₁₀H₁₀N₂ groups, lies 65 meV per atom below the crystal."]}, "run_times": {"this_property": ["r²SCAN+rVV10 relaxation in a fixed cell, 11 runs (48 atoms, 96 k-points): from 25 s (4 steps) to 1.7 min (9 steps) on 16 vCPUs, summing to 9.0 min.", "r²SCAN+rVV10 single point with band energies, 3 runs (48 atoms, 24 k-points, bands at 82 k-points): 9 to 14 s each on 16 vCPUs (AMD EPYC), summing to 36 s.", "Together these used 2.6 vCPU-hours."]}}